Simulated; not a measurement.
{"formula": "LiNpVO6", "space_group": "P-1", "property": "orbital make-up of the electronic states", "method": {"name": "r²SCAN+U (U = 1 eV on Np and 1 eV on V), with Löwdin's projections of the states", "program": "dft", "known_error": "We haven't tested it with a U on an f shell, and without a U another choice of orbitals often changes a share by 10 to 60% of itself, and typically moves a centre by 0.1 eV, or by 0.3 for an early metal's d and 0.7 for a metal's p."}, "notes": ["The DFT code projects the states on free atoms' orbitals, made orthogonal by Löwdin's method, and our own script averages over energy, so counts and shares are approximate.", "A shell's centre is the mean energy of the middle 80% of its filled states, over all its element's atoms, and its marks are the means around their 10% and 90% points. Its count includes its share of the bonds, so a formally empty shell has one too.", "What a shell has below the lowest energy that is counted, as in the 2s bands of N, O and F, is left out, so its count can be short.", "Energies are from the valence-band top, and states are counted down to −12 eV. A shell may have gaps between its marks, so its centre is a mean and needn't be a level. Weight in a distant band can pull a mark far out, and the centre too.", "The U lowers the filled states of the shell that it acts on and raises the empty ones, so these figures depend on its size.", "In reality the 5f states of Np are much changed by spin–orbit coupling and by correlation, which are left out, so their figures are only a rough guide.", "The shares of the highest filled and the lowest empty state are means over any states that are degenerate with them. Those within 0.3 eV can differ, since a flatter band nearby can outweigh that state.", "The rest of the states lies in shells that aren't named, such as most elements' outer s, or in no orbital, as between the atoms. Most metals' empty p shells aren't projected on, so their neighbours' counts and shares take in part of that weight.", "The d shell of Np is wide enough to take in part of the neighbours' states, so its weight in the filled states can be too high.", "The remaining notes are on the crystal's structure and ground state.", "The ground state's moments on neptunium are the spins alone, without the orbital moments that spin–orbit coupling brings. The real moments on neptunium, and their order, may be quite different, or they may vanish.", "With spin–orbit coupling a gap in r²SCAN+U is usually too narrow, so it needn't be nearer the real one than the gap without.", "r²SCAN+U can choose the wrong magnetic order, or give one to a crystal that really has none."], "caution": "The crystal's structure or ground state is in some doubt; see the notes after the results.", "values": {"filled_shells": {"Np 6d": {"electrons_per_atom": 1.6, "centre_eV": -3.46, "lower_mark_eV": -4.2, "upper_mark_eV": -2.0}, "Np 5f": {"electrons_per_atom": 3.7, "centre_eV": -1.48, "lower_mark_eV": -3.2, "upper_mark_eV": -0.1}, "V 3d": {"electrons_per_atom": 2.9, "centre_eV": -3.33, "lower_mark_eV": -4.2, "upper_mark_eV": -2.1}, "O 2p": {"electrons_per_atom": 4.6, "centre_eV": -2.41, "lower_mark_eV": -4.0, "upper_mark_eV": -0.8}}, "shares_within_0.3_eV_of_the_valence_band_top_percent": {"Np 5f": 97, "O 2p": 3}, "shares_within_0.3_eV_of_the_conduction_band_bottom_percent": {"Np 5f": 82, "V 3d": 9, "O 2p": 6, "the rest": 2}, "shares_of_the_highest_filled_state_percent": {"Np 5f": 95, "O 2p": 5}, "shares_of_the_lowest_empty_state_percent": {"Np 5f": 83, "V 3d": 11, "O 2p": 5, "the rest": 2}, "other_spins_edge_below_the_valence_band_top_eV": 0.31, "other_spins_edge_above_the_conduction_band_bottom_eV": 0.42, "top_and_bottom_have_opposite_spins": false}, "structure": {"cell": {"a": 5.067, "b": 5.342, "c": 10.015, "alpha": 89.05, "beta": 83.16, "gamma": 75.21}, "sites": [["Li", "2i", 0.0443, 0.56, 0.2267], ["Np", "1a", 0, 0, 0], ["Np", "1h", 0.5, 0.5, 0.5], ["V", "2i", 0.4114, 0.9829, 0.2565], ["O", "2i", 0.1762, 0.1786, 0.1636], ["O", "2i", 0.1848, 0.5089, 0.6008], ["O", "2i", 0.2373, 0.7018, 0.0279], ["O", "2i", 0.2901, 0.7329, 0.3286], ["O", "2i", 0.2733, 0.1382, 0.8371], ["O", "2i", 0.4611, 0.1641, 0.3818]], "relaxed_in": "r²SCAN+U (U = 1 eV on Np and 1 eV on V)", "starting_structure": "a guess, made by putting other elements into another crystal's structure, and relaxing or resizing it with learned potentials"}, "ground_state": {"method": "r²SCAN+U", "program": "dft", "energy_above_hull_meV_per_atom": 0, "magnetic_order": "ferromagnetic", "kind_of_order_is_decided_in_this_method": false}, "notes_on_the_results": {"notes": ["The remaining notes are on the crystal's structure and ground state.", "The magnetic order is undecided, since the lowest states are too close to rank with confidence.", "The gap depends on the order: in r²SCAN+U and on the same k-points, another state, with opposed spins and no net moment, has a gap that is 0.09 eV wider.", "The electrons with a U may settle in several states, and this is the lowest that a search found in this cell."]}, "run_times": {"this_property": ["r²SCAN+U single point with density of states (18 atoms, 75 k-points, 792-point k-mesh for the density of states, spin-polarised): 3.4 min on 16 vCPUs (Intel Xeon)."]}}